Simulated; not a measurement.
{"formula": "TiO2", "space_group": "Pbcn", "property": "effective masses", "method": {"name": "r²SCAN without spin–orbit coupling or phonons, as the bare bands' conductivity masses, averaged over each edge's carriers at 300 K", "program": "The DFT code and BoltzTraP2 26.3.1", "known_error": "We have no test on bands as narrow as its holes', whose masses depend strongly on the functional, and whose real carriers often hop as small polarons, while in our tests the electrons' masses of 12 semiconductors were 8% off HSE06's."}, "notes": ["A carrier's mass is the harmonic mean over directions.", "The distance to the next band is the least at one k-point, among the states within 0.1 eV of the edge.", "The remaining notes are on the crystal's structure and ground state.", "A crystal with this formula and space group has been made, but this one began from another, predicted structure, and needn't have the same arrangement of atoms.", "The gap in r²SCAN is typically 20 to 30% too narrow, by our tests."], "structure": {"cell": {"a": 4.543, "b": 5.512, "c": 14.862}, "sites": [["Ti", "4c", 0, 0.039, 0.25], ["Ti", "8d", -0.0001, 0.3581, 0.0839], ["O", "8d", 0.2073, 0.3687, 0.5299], ["O", "8d", 0.2147, 0.0887, 0.3626], ["O", "8d", 0.2258, 0.3355, 0.1955]], "relaxed_in": "r²SCAN", "starting_structure": "a calculated one from the Materials Project"}, "values": {"electron_mass_mₑ": 1.9, "electron_masses_by_direction_mₑ": {"along b": 0.9, "along a": 2.4, "along c": 11}, "electron_density_of_states_mass_mₑ": 2.4, "effective_density_of_conduction_states_at_300_K_per_cm3": 9e+19, "conduction_bottom_at": "Γ", "distance_to_the_next_conduction_band_eV": 0.0, "hole_mass_mₑ": 3.5, "hole_masses_by_direction_mₑ": {"along b": 2.3, "along a": 3.0, "along c": 13}, "hole_density_of_states_mass_mₑ": 3.9, "effective_density_of_valence_states_at_300_K_per_cm3": 1.9e+20, "valence_top_at": "Γ", "distance_to_the_next_valence_band_eV": 0.0}, "measured": ["Measured on TiO2 (anatase, I41/amd): electron mass 1 m_e (smallest effective mass, slightly oxygen-deficient).", "Measured on TiO2 (anatase, I41/amd): electron mass 1 m_e (approximate).", "Measured on TiO2 (anatase, I41/amd): electron mass 1 m_e (single crystal).", "Measured on TiO2 (anatase, I41/amd): hole mass 0.8 m_e.", "Measured on TiO2 (anatase, I41/amd): hole mass 0.8 m_e (298 K)."], "ground_state": {"method": "r²SCAN", "program": "dft", "energy_above_hull_meV_per_atom": 16, "magnetic_order": "none"}, "notes_on_the_results": {"notes": ["The remaining notes are on the crystal's structure and ground state.", "The crystal lies 16 meV per atom above another structure of this formula, a measured one (COD 7206075) in space group I4_1/amd."]}, "run_times": {"this_property": ["r²SCAN single point with band energies, 5 runs (36 atoms, 24 k-points): from 11 s (bands at 36 k-points) to 58 s (bands at 320 k-points) on 16 vCPUs (AMD EPYC), summing to 3.0 min.", "BoltzTraP2, band interpolation and Boltzmann transport (36 atoms, 16 bands, 309 irreducible k-points): 5 s on 4 vCPUs (AMD EPYC).", "Together these used 48 vCPU-minutes."]}}